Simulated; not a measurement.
{"formula": "NiVO4", "space_group": "C2/m", "property": "electric field gradients and quadrupole couplings", "method": {"name": "r²SCAN+U (U = 2.4 eV on Ni and 1 eV on V)", "program": "our DFT code", "known_error": "In our tests on 74 crystals, none a known magnet or with a U, 83 quadrupole couplings lay typically 10% from the measured ones, but small ones can be far off, and in four salts with nearly degenerate d orbitals Fe's Mössbauer splittings were mostly 1.6 to 3 times too large."}, "notes": ["The gradients are for atoms at rest. Vzz is the tensor's principal value of largest size. A coupling is the size of eQVzz/h, for the isotope's tabulated quadrupole moment Q (Stone, IAEA, INDC(NDS)-0833, 2021). A site's number counts its element's sites in the structure's order.", "The gradient at Ni is less sure than the known error says. In our repeats of gradients over 0.3 × 10²¹ V/m² that passed our other checks, our DFT code's and VASP's sizes differed by over a quarter at 17 of 48 sites of Ni and 12 of 44 of Ir, against 4% of all others.", "The gradients are those of the magnetic state, whose order, uneven filling of the orbitals or slight distortion can give a site a gradient or an asymmetry that the structure's symmetry forbids. Where it makes a site's atoms differ, the largest is given. An NQR line leaves out the hyperfine field of that order, which would split it.", "The remaining notes are on the crystal's structure and ground state.", "r²SCAN+U can choose the wrong magnetic order, or give one to a crystal that really has none."], "caution": "Some of these results are doubtful; see the notes after them.", "structure": {"cell": {"a": 11.467, "b": 3.68, "c": 6.596, "beta": 106.65}, "sites": [["Ni", "4i", 0.2058, 0, 0.3141], ["V", "4i", 0.1039, 0, 0.7407], ["O", "4i", 0.0503, 0, 0.3488], ["O", "4i", 0.1393, 0, 0.9963], ["O", "4i", 0.2596, 0, 0.6488], ["O", "4i", 0.3675, 0, 0.3072]], "relaxed_in": "r²SCAN+U (U = 2.4 eV on Ni and 1 eV on V)", "starting_structure": "a calculated one from the Alexandria database"}, "values": {"sites": {"Ni": {"Vzz_1e21_V_per_m2": -2.9, "asymmetry": 0.19, "isotope": "61Ni", "quadrupole_coupling_size_MHz": 11.4, "highest_NQR_line_MHz": 5.71}, "V": {"Vzz_1e21_V_per_m2": -3.11, "asymmetry": 0.33, "Vzz_axis": "towards a neighbouring O", "isotope": "51V", "quadrupole_coupling_size_MHz": 3.91, "highest_NQR_line_MHz": 0.828}, "O1": {"Vzz_1e21_V_per_m2": -5.64, "asymmetry": 0.95, "isotope": "17O", "quadrupole_coupling_size_MHz": 3.49, "highest_NQR_line_MHz": 0.931}, "O2": {"Vzz_1e21_V_per_m2": 2.54, "asymmetry": 0.63, "isotope": "17O", "quadrupole_coupling_size_MHz": 1.57, "highest_NQR_line_MHz": 0.442}, "O3": {"Vzz_1e21_V_per_m2": 8.69, "asymmetry": 0.22, "isotope": "17O", "quadrupole_coupling_size_MHz": 5.38, "highest_NQR_line_MHz": 1.6}, "O4": {"Vzz_1e21_V_per_m2": -9.73, "asymmetry": 0.35, "isotope": "17O", "quadrupole_coupling_size_MHz": 6.02, "highest_NQR_line_MHz": 1.77}}}, "ground_state": {"method": "r²SCAN+U", "program": "our DFT code", "energy_above_hull_meV_per_atom": 125, "magnetic_order": "ferromagnetic", "kind_of_order_is_decided_in_this_method": false}, "notes_on_the_results": {"notes": ["By Löwdin's projections, V's d orbitals hold 3.18 electrons, and dxy + dx²−y² − (dxz + dyz)/2 − dz² is −0.06, with z along the axis of Vzz. These counts move charge from anions to cations, so they compare only between sites with like neighbours, and to about 0.03 electron. A positive imbalance makes Vzz more positive, but uneven p orbitals, which aren't counted, often outweigh it.", "At Ni, O1, O2, O3 and O4, a coarser mesh of k-points may change the gradient by up to a quarter, or by 0.04 × 10²¹ V/m² where it is small.", "Where the asymmetry is near 1, Vzz's sign and axis say little.", "The remaining notes are on the crystal's structure and ground state.", "The magnetic order is undecided, since the lowest states are too close to rank with confidence.", "The electrons with a U may settle in several states, and this is the lowest that a search found in this cell.", "The crystal comes out as a metal with its U, which suits insulators: a U favours moments, and an order of charges or orbitals that would open a gap can be missed."]}, "run_times": {"this_property": ["Our DFT code, r²SCAN+U single point with electric field gradients, 2 runs (12 atoms, spin-polarised): 44 s (800 k-points) and 91 s (1,600 k-points) on 16 vCPUs (AMD EPYC).", "Our DFT code, r²SCAN+U single point (12 atoms, 800 k-points, spin-polarised): 47 s on 16 vCPUs (AMD EPYC).", "Together these used 49 vCPU-minutes."]}}